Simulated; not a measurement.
{"formula": "ScRh3C", "space_group": "Pm-3m", "property": "surface energy and work function", "of": {"face": "(1 0 0)", "terminations": ["ScRh, with Rh2C at 2.03 Å beneath it as cut", "Rh2C, with ScRh at 2.04 Å beneath it as cut"]}, "method": {"name": "r²SCAN on a slab", "program": "dft", "known_error": "In our r²SCAN tests, work functions were 0.2 eV too low on average and up to 0.7 (37 faces of 16 crystals), and five elements' mean surface energies within 21% of measurement; compounds' are untested."}, "notes": ["The surface stress is rough: in our test on one face of a metal, it went from 0.8 to 1.9 N/m with the mesh and the thickness.", "The cut breaks 24.2 Rh–Rh (2.88 Å), 24.2 Sc–Rh (2.88 Å) and 6.0 Rh–C (2.03 Å) bonds per nm², for the two new faces together.", "The slab's two sides differ, so its energy and stress are their means, and any pair of numbers is in the order of the terminations.", "The slab is bare and stoichiometric. A learned potential (PET-OMat) chose its cut and starting positions, from which r²SCAN relaxed it, with its middle held. A reconstruction may have been missed, and no other thickness was tried."], "caution": "Some of these results are doubtful; see the notes after them.", "values": {"mean_surface_energy_J_per_m2": 1.89, "work_function_eV": [3.95, 5.32], "mean_tensile_surface_stress_averaged_over_directions_N_per_m": 4.0, "outer_atoms_move_out_from_slab_middle_A": [{"Sc": -0.15, "Rh": 0.04}, {"Rh": -0.13, "C": 0.1}]}, "structure": {"cell": {"a": 4.069}, "sites": [["Sc", "1a", 0, 0, 0], ["Rh", "3c", 0, 0.5, 0.5], ["C", "1b", 0.5, 0.5, 0.5]], "relaxed_in": "r²SCAN", "starting_structure": "a calculated one from the Materials Project", "slab": {"atoms": 20, "thickness_A": 16.3, "surface_cell": {"a": 4.07, "b": 4.07, "gamma": 90.0}}}, "ground_state": {"method": "r²SCAN", "program": "dft", "energy_above_hull_meV_per_atom": 75, "magnetic_order": "none"}, "notes_on_the_results": {"notes": ["The final run, on a finer mesh than the relaxation's, leaves forces of up to 0.11 eV/Å, so the moves are rough."]}, "run_times": {"this_property": ["The learned potential PET-OMat, first guess at the structure, which DFT may not use (5 atoms): 6 s on 4 vCPUs (Intel Xeon).", "The learned potential PET-OMat, screening and relaxations of candidate slabs, 3 runs (at most 112 atoms): from 40 s (1 face) to 2.4 min (7 faces) on 16 vCPUs (AMD EPYC), summing to 4.0 min.", "r²SCAN relaxation in a fixed cell, 5 runs (cell with vacuum): from 22 s (20 atoms, 81 k-points, 6 steps) to 93 s (60 atoms, 28 k-points, 6 steps) on 16 vCPUs (AMD EPYC), summing to 4.1 min.", "r²SCAN single point, 7 runs: from 17 s (20 atoms, 196 k-points, cell with vacuum) to 93 s (60 atoms, 60 k-points, cell with vacuum) on 16 vCPUs (AMD EPYC), summing to 4.9 min.", "r²SCAN single point, 3 runs (5 atoms): from 13 s (3,136 k-points) to 31 s (3,220 k-points) on 4 vCPUs (AMD EPYC), summing to 72 s.", "Together these used 3.6 vCPU-hours.", "These runs were for 5 cuts of its faces together."]}}